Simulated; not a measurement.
{"material": "monolayer BiOI on Ni(110)", "family": "contacts to monolayer semiconductors", "design": {"channel": "BiOI", "contact": "Ni", "face": "(110)"}, "method": "r²SCAN+rVV10 with PAW at 420 eV and 0.1 eV of Gaussian smearing relaxes one sheet on a slab at least 6.5 Å thick, from a structure that the learned potential PET-MAD has chosen and relaxed. A metal's values are the mean of two thicknesses. The free sheet's band edges are HSE06's, with spin–orbit shifts from r²SCAN in VASP.", "check_against_measurements": {"summary": "Against published spectra of 18 monolayers on clean conductors (such as those of Bruix et al.), hole barriers were 0.20 eV off (root mean square, and 0.64 at worst), and the change from one channel to another 0.13 eV off, while three monolayer transistors' electron barriers (Xing et al. and Liu et al.) were 0.16 to 0.63 eV under the calculated ones. The change from one contact to another is much less sure: in those spectra it was 0.23 eV off, no better than predicting no change (0.20), and in devices, mostly of thicker flakes that were calculated as one sheet, it was 0.34 eV off against 0.42, a gain that rests on one laboratory's series, with only 5 of 14 large calculated changes measured at half their size or more. One more measured contact gave no result, as its relaxation didn't settle. A later comparison, with one spectrum each of MoSSe, WSSe, PtTe₂, phosphorene, arsenene and PbI₂ (such as that of Sakano et al.), was worse: their hole barriers were 0.38 eV off (0.73 for phosphorene), and a change of channel 0.41 eV, against 0.73 for predicting none. Beyond those, only the dichalcogenides of Mo and W, PtSe₂, InSe and GaSe were compared. The other properties, the metallic compounds and most of the other contacts weren't.", "properties": {"electron barrier": {"bar": "missed, with an error of 0.23 eV in a change of contact in spectra, against 0.20 for predicting no change, though it met the bar in devices and, over all the spectra, for a change of channel", "least_change_taken_as_resolved": "0.45 eV"}, "hole barrier": {"bar": "missed, with an error of 0.23 eV in a change of contact in spectra, against 0.20 for predicting no change, though it met the bar in devices and, over all the spectra, for a change of channel", "least_change_taken_as_resolved": "0.45 eV"}}, "failed": {"a barrier's change between two contacts, against spectra": "an error in a change of 0.23 eV, against a bar of 0.40 and 0.20 for predicting no change, though it beat that against devices"}}, "no_result": "The electrons did not reach self-consistency.", "run_times": ["starting structure from the learned potential PET-MAD, 2 runs (113 to 124 atoms): 63 to 72 s each on 16 vCPUs (AMD EPYC).", "r²SCAN+rVV10 relaxation in our DFT code, 2 runs (113 to 124 atoms): 2,694 to 2,855 s each on 60 vCPUs (AMD EPYC, Intel Xeon).", "r²SCAN+rVV10 single points on the whole and its two parts in our DFT code, with no result: 4,235 s on 60 vCPUs (Intel Xeon).", "r²SCAN+rVV10 single points on the whole and its two parts in our DFT code (124 atoms): 3,045 s on 60 vCPUs (Intel Xeon).", "r²SCAN+rVV10 single point in our DFT code, 2 runs (113 to 124 atoms): 5,985 to 24,805 s each on 60 vCPUs (Intel Xeon)."]}